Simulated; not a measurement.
{"formula": "Ag4Au", "space_group": "C2/m", "property": "Bader charges", "method": {"name": "r²SCAN, with Bader's analysis of the density", "program": "our DFT code", "known_error": "In our tests on over 100 crystals, our DFT code's and VASP's mean charges of an element differed by 0.01 e in the median, and by about 0.3 e at most, in perchlorates, where our DFT code's match a calculation with all the electrons."}, "notes": ["A Bader charge is not an oxidation state: in a salt it's usually smaller, and in an alloy it also counts how the atoms share the space.", "Our own script averages the atoms' charges, and gives any maximum of the density on a bond between two like atoms of a non-metal or metalloid to those atoms.", "Electrons between the atoms, as in an electride, count as an atom's unless the density has a maximum there.", "The values leave out spin–orbit coupling.", "The remaining notes are on the crystal's structure and ground state.", "Another structure of this formula, one from Alexandria in space group I4/m, lies 5 meV per atom below the crystal."], "structure": {"cell": {"a": 9.638, "b": 2.906, "c": 7.099, "beta": 119.4}, "sites": [["Ag", "4i", 0.2006, 0, 0.7984], ["Ag", "4i", 0.4011, 0, 0.6008], ["Au", "2a", 0, 0, 0]], "relaxed_in": "r²SCAN", "starting_structure": "a calculated one from the Alexandria database"}, "values": {"mean_charges_e": {"Ag": 0.08, "Au": -0.3}, "mean_basin_volumes_Å3": {"Ag": 16.8, "Au": 19.5}}, "ground_state": {"method": "r²SCAN", "program": "our DFT code", "energy_above_hull_meV_per_atom": 8, "magnetic_order": "none"}, "run_times": {"this_property": ["Our DFT code, r²SCAN single point with Bader charges (5 atoms, 1,080 k-points): 31 s on 4 vCPUs (AMD EPYC)."]}}